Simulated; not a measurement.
{"formula": "Ru5AuAl6", "space_group": "Immm", "property": "electric field gradients and quadrupole couplings", "method": {"name": "r²SCAN", "program": "dft", "known_error": "These runs use's own PAW data, which differ from the ground state's."}, "notes": ["The gradients are for atoms at rest. Vzz is the tensor's principal value of largest size. A coupling is the size of eQVzz/h, for the isotope's tabulated quadrupole moment Q (Stone, IAEA, INDC(NDS)-0833, 2021). A site's number counts its element's sites in the structure's order.", "Spin–orbit coupling is left out, which can move the gradients at and beside Au. In our tests it moved some heavy elements' by next to nothing, and Bi's in Bi₂Se₃ by over half."], "caution": "Some of these results are doubtful; see the notes after them.", "values": {"sites": {"Ru1": {"Vzz_1e21_V_per_m2": 12.5, "asymmetry": 0.03, "isotope": "101Ru", "quadrupole_coupling_size_MHz": 139, "highest_NQR_line_MHz": 41.7}, "Ru2": {"Vzz_1e21_V_per_m2": -5.46, "asymmetry": 0.02, "isotope": "101Ru", "quadrupole_coupling_size_MHz": 60.7, "highest_NQR_line_MHz": 18.2}, "Ru3": {"Vzz_1e21_V_per_m2": 1.33, "asymmetry": 0.84, "isotope": "101Ru", "quadrupole_coupling_size_MHz": 14.8, "highest_NQR_line_MHz": 4.03}, "Au": {"Vzz_1e21_V_per_m2": -9.25, "asymmetry": 0.84, "Vzz_axis": "along a", "isotope": "197Au", "quadrupole_coupling_size_MHz": 122, "highest_NQR_line_MHz": 68.0}, "Al1": {"Vzz_1e21_V_per_m2": 1.17, "asymmetry": 0.74, "isotope": "27Al", "quadrupole_coupling_size_MHz": 4.13, "highest_NQR_line_MHz": 1.14}, "Al2": {"Vzz_1e21_V_per_m2": 1.15, "asymmetry": 0.09, "isotope": "27Al", "quadrupole_coupling_size_MHz": 4.09, "highest_NQR_line_MHz": 1.23}}}, "structure": {"cell": {"a": 4.242, "b": 6.04, "c": 12.679}, "sites": [["Ru", "2a", 0, 0, 0], ["Ru", "4i", 0, 0, 0.3428], ["Ru", "4j", 0.5, 0, 0.1691], ["Au", "2d", 0.5, 0, 0.5], ["Al", "4h", 0, 0.2727, 0.5], ["Al", "8l", 0, 0.238, 0.1739]], "relaxed_in": "r²SCAN", "starting_structure": "a guess, made by putting other elements into another crystal's structure, and relaxing or resizing it with learned potentials"}, "ground_state": {"method": "r²SCAN", "program": "dft", "energy_above_hull_meV_per_atom": 0, "magnetic_order": "none"}, "notes_on_the_results": {"notes": ["At Au, a coarser mesh of k-points changes the gradient by 8%.", "By Löwdin's projections in the DFT code, Au's d orbitals hold 9.51 electrons, and dxy + dx²−y² − (dxz + dyz)/2 − dz² is 0.00, with z along the axis of Vzz. These counts move charge from anions to cations, so they compare only between sites with like neighbours, and to about 0.03 electron. A positive imbalance makes Vzz more positive, but uneven p orbitals, which aren't counted, often outweigh it.", "The gradient at Au is less sure than the known error says. Those of linear gold(I) were 11 to 38% too small, and those of square-planar gold(III) up to 1.9 mm/s off, most of all where the measured one is near zero.", "At Ru1, Ru2, Ru3, Al1 and Al2, a coarser mesh of k-points may change the gradient by up to a quarter, or by 0.04 × 10²¹ V/m² where it is small.", "Where the asymmetry is near 1, Vzz's sign and axis say little."]}, "run_times": {"this_property": ["r²SCAN single point with electric field gradients (12 atoms, 1,125 k-points): 87 s on 4 vCPUs (Intel Xeon).", "r²SCAN single point with electric field gradients on a coarser k-mesh as a check (12 atoms, 540 k-points): 40 s on 4 vCPUs (Intel Xeon).", "r²SCAN single point (12 atoms, 540 k-points): 29 s on 4 vCPUs (AMD EPYC).", "Together these used 10 vCPU-minutes."]}}